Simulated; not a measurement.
{"formula": "V4As3", "space_group": "C2/m", "property": "magnetic ground state among collinear orders", "method": {"name": "r²SCAN", "program": "dft", "known_error": "On metals of V to Ni other than oxides and halides in our tests, it told rightly whether a magnet has a net moment or is an antiferromagnet in 82 of 96, made strong magnets' net moments 14% too large on average, and gave moments to 13 of 22 that have no magnetic order. Its competing phases and elements may have used one too. Put on one zero, their energies agreed within 0.13 meV per atom in nine of ten, but about one magnetic run in fifty ended in another state."}, "notes": ["The moments are spins alone, and a site's is that within a sphere whose radius is about 0.4 of its atom's shortest bond.", "A label such as V1 counts that element's sites, in the structure's order.", "r²SCAN can give a metal moments that are too large, or that the real one lacks, and can choose the wrong order.", "r²SCAN's large moments on V made several metals' volumes over 5% too large in our tests."], "caution": "Some of these results are doubtful; see the notes after them.", "values": {"magnetic_order": "antiferromagnetic", "kind_of_order_is_decided_in_this_method": true, "net_moment_μB_per_formula_unit": 0.0, "site_moments_μB": {"V1": [1.52, -1.52], "V2": [1.25, -1.25], "V3": [1.68, -1.68], "V4": [1.59, -1.59], "V5": [1.37, -1.37], "As2": [0.06, -0.06], "As3": [0.05, -0.05]}, "list_of_orders": [{"order": "the ground state's order (spins opposed in all of the V2–V5 pairs at 2.69 Å, all of the V2–V4 pairs at 2.84 Å, none of the V3–V5 pairs at 2.99 Å, none of the V4–V5 pairs at 3.09 Å, all of the V4–V4 pairs at 3.16 Å and none of the V3–V4 pairs at 3.83 Å)", "energy_meV_per_magnetic_atom": -47}, {"order": "spins opposed in all of the V3–V5 pairs at 2.99 Å, half of the V4–V5 pairs at 3.09 Å, half of the V4–V4 pairs at 3.16 Å and none of the V3–V4 pairs at 3.83 Å (1.1 to 1.7 μB on only 7/8 of the V)", "energy_meV_per_magnetic_atom": -23}, {"order": "spins opposed in none of the V3–V5 pairs at 2.99 Å, half of the V4–V5 pairs at 3.09 Å, half of the V4–V4 pairs at 3.16 Å and all of the V3–V4 pairs at 3.83 Å (1.0 to 1.6 μB on only 7/8 of the V)", "energy_meV_per_magnetic_atom": -13.6}, {"order": "spins opposed in all of the V2–V5 pairs at 2.69 Å, all of the V2–V4 pairs at 2.84 Å, none of the V3–V5 pairs at 2.99 Å, none of the V4–V5 pairs at 3.09 Å, none of the V4–V4 pairs at 3.16 Å and none of the V3–V4 pairs at 3.83 Å", "energy_meV_per_magnetic_atom": 0}]}, "structure": {"cell": {"a": 13.839, "b": 3.375, "c": 9.47, "beta": 100.52}, "sites": [["V", "2a", 0, 0, 0], ["V", "2c", 0, 0, 0.5], ["V", "4i", 0.2217, 0, 0.1614], ["V", "4i", 0.3457, 0, 0.5575], ["V", "4i", 0.4374, 0, 0.2814], ["As", "4i", 0.0686, 0, 0.2652], ["As", "4i", 0.1834, 0, 0.6527], ["As", "4i", 0.3643, 0, 0.0187]], "relaxed_in": "r²SCAN", "starting_structure": "a measured one from the Crystallography Open Database"}, "ground_state": {"method": "r²SCAN", "program": "dft", "energy_above_hull_meV_per_atom": 0}, "notes_on_the_results": {"notes": ["By their coarse meshes of k-points, the list's energies can be several meV off.", "Spins are opposed in all of the V2–V5 pairs at 2.69 Å and in all of the V2–V4 pairs at 2.85 Å. The spins form alternating (010) layers, 1.7 Å apart.", "This is the lowest state found from 61 collinear starts. The list's distances and energies, per V, are from rougher runs with fewer k-points, on the structure relaxed from parallel spins. With the two compared states relaxed and with the full k-points, this state lies 51 meV per V below the state that parallel spins led to. Some spins of a parallel start turned over by themselves, so there is no relaxed parallel state to compare with. One of the rougher runs did end with its spins parallel on V1, V3 and V4 with V2 and V5 opposed (0.2 to 1.6 μB on V), at +28 on the list's scale. The list leaves out further states, from −13.3 up."]}}